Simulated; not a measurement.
{"formula": "Cu2MgSiS4", "space_group": "Pmn2_1", "property": "core-level shift in X-ray photoemission", "of": {"line": "Si 2p", "reference": "silicon, in space group 227"}, "method": {"name": "r²SCAN without spin–orbit coupling, with a core electron taken out of one atom in a supercell of 32 atoms, and the valence electrons relaxed (ΔSCF). Our own script subtracts the reference crystal's result", "program": "VASP 6.6.1, with our DFT code and pydefect 0.10.1 for a charged supercell's images", "known_error": "In our tests on 31 lines of mostly covalent crystals with a gap and no oxygen or halogen, it missed the measured shifts by 0.3 eV on average, usually too high, and by about 0.9 in diamond, AlN and ZnS, while in ionic oxides most shifts were about 1 eV too high."}, "notes": ["The hole leaves the supercell charged. The screening part includes a correction of +0.41 eV for its periodic images, with the electrons' permittivity of 5.8 to 6.2 that our DFT code gives in r²SCAN.", "Counted from the valence band's top, as the known error's measurements of such crystals are too, a shift tells as much of that top as of the atom's charge. Counted from the Fermi level, as most spectra are, the line would lie higher by up to that top's real distance from the conduction band. The top is r²SCAN's, whose error differs between kinds of state, so a small shift between two crystals with unlike tops may be the functional's.", "The reference is counted from its valence band's top, so the shift is higher than it would be from its Fermi level, by up to its gap. The reference's hole is corrected for its periodic images, and that is subtracted with it.", "A positive shift is a higher binding energy than the reference's. The initial-state part is from the level's depth in the ground state, and the screening part is positive where the hole is screened less well than in the reference. Satellites, vibrations and surfaces are left out.", "The level's depth is from the crystal's own cell, and the screening part from two runs of the supercell with the same settings, with the hole and without. There the hole's atom is a species of its own, and the others may have softer PAW files.", "The reference was calculated at its measured structure.", "The remaining notes are on the crystal's structure and ground state.", "r²SCAN puts Cu's and Ag's filled d levels too high, so such a compound's gap is typically 0.6 to 1.1 eV too narrow, and can close."], "structure": {"cell": {"a": 7.543, "b": 6.406, "c": 6.17}, "sites": [["Cu", "4b", 0.2479, 0.1766, 0], ["Mg", "2a", 0, 0.3439, 0.4897], ["Si", "2a", 0, 0.678, 0.9919], ["S", "2a", 0, 0.3587, 0.889], ["S", "2a", 0, 0.6953, 0.3389], ["S", "4b", 0.2284, 0.8379, 0.8691]], "relaxed_in": "r²SCAN", "starting_structure": "a measured one from the Crystallography Open Database"}, "values": {"binding_energy_from_the_valence_band_top_eV": 101.16, "binding_energy_shift_eV": 2.37, "initial_state_part_eV": 1.91, "screening_part_eV": 0.46, "counted_from": "the valence band's top", "reference_counted_from": "the valence band's top"}, "ground_state": {"method": "r²SCAN", "program": "our DFT code", "energy_above_hull_meV_per_atom": 2, "magnetic_order": "none"}, "run_times": {"this_property": ["Our DFT code, r²SCAN DFPT permittivity and Born charges with their ground state (16 atoms, 72 k-points, further k-points of its own for the field's response): 27 s on 16 vCPUs (AMD EPYC).", "Our DFT code, r²SCAN DFPT permittivity and Born charges with their ground state (2 atoms, 9×9×9 k-mesh, 9×9×9 k-mesh for the density and further k-points of its own for the field's response): 3 s on 4 vCPUs (AMD EPYC).", "pydefect, image-charge correction, 2 runs: 2 s each on 4 vCPUs (AMD EPYC).", "Its runs, timed or not, include those on its reference."]}}